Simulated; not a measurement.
{"formula": "Ag2WO4", "space_group": "Fd-3m", "property": "relaxed structure and ground state", "method": {"name": "AM05", "program": "VASP 6.6.1", "in_general": "The crystal is relaxed with density functional theory in VASP, a plane-wave PAW code, using AM05, a GGA functional, with spin. DFT starts from a learned potential's guess (PET-MAD or PET-OMat) where that lies near the starting structure, and from the starting structure too where the guess goes far. A few collinear magnetic orders are tried wherever a moment survives, and the relaxation keeps the starting symmetry unless such an order lowers it. All this is at 0 K, for perfectly ordered crystals, without zero-point energy, spin–orbit coupling, a Hubbard U or long-range dispersion forces. VASP gives the energies, forces and stresses, and our own optimiser moves the atoms and the cell, with the stress corrected for the finite cutoff."}, "values": {"volume_Å3_per_atom": 14.47, "density_g_per_cm3": 7.6, "band_gap_eV": 1.62, "least_direct_gap_eV": 1.62, "magnetic_order": "none"}, "structure": {"origin_choice": 2, "cell": {"a": 9.324}, "sites": [["Ag", "16c", 0, 0, 0], ["W", "8b", 0.375, 0.375, 0.375], ["O", "32e", 0.2642, 0.2642, 0.2642]], "relaxed_in": "AM05", "starting_structure": "a calculated one from the Open Quantum Materials Database", "before_relaxation": {"space_group": "Fd-3m", "origin_choice": 2, "cell": {"a": 9.34}, "sites": [["Ag", "16c", 0, 0, 0], ["W", "8b", 0.375, 0.375, 0.375], ["O", "32e", 0.2635, 0.2635, 0.2635]]}}, "notes_on_the_results": {"notes": ["Relaxed Ag₂WO₄: space group Fd-3m, 14 atoms in the primitive cell, 14.47 Å³ per atom, 7.60 g/cm³", "Neighbours: Ag has 6 O at 2.47 Å [AgO₆ octahedron, angles 84 to 96°]. W has 4 O at 1.79 Å [WO₄ tetrahedron]. O has 1 W at 1.79 Å and 3 Ag at 2.47 Å. The shortest Ag–Ag distance is 3.30 Å and Ag–W 3.87 Å.", "Elemental O couldn't be calculated in AM05, so there is no formation energy.", "Magnetism: no moments survive from a start with parallel spins.", "Band gap (AM05): 1.62 eV, direct, at Γ."]}, "run_times": {"this_calculation": ["The learned potential PET-MAD, first guess at the structure, which DFT may not use (14 atoms): 17 s on 4 vCPUs (AMD EPYC).", "VASP, AM05 single point, 2 runs (14 atoms): 48 s (5×5×5 k-mesh) and 6.8 min (3×3×3 k-mesh, spin-polarised, light settings) on 16 vCPUs (AMD EPYC).", "The learned potential PET-OMat, finite-difference Hessian to precondition DFT's relaxation (14 atoms): 11 s on 4 vCPUs (AMD EPYC).", "VASP, AM05 relaxation (14 atoms, 3×3×3 k-mesh, 3 steps): 56 s on 16 vCPUs (Intel Xeon).", "VASP, AM05 single point with band energies (14 atoms, 4×4×4 k-mesh, bands at 34 k-points): 2.8 min on 16 vCPUs (AMD EPYC).", "Together these used 3.0 vCPU-hours."]}}